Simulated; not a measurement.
{"formula": "Li2US3", "space_group": "C2/m", "property": "band gap", "method": {"name": "HSE06, without phonons or spin–orbit coupling", "program": "dft", "known_error": "We have no test on such magnets, and in our tests on four magnetic dioxides of actinides HSE06 missed the measured gap by 0.3 eV on average."}, "notes": ["The least direct gap is taken within one spin.", "HSE06's band edges were sought on its k-mesh, at points where the ground state's bands lie at or near their edges, and where its own levels pointed to a narrower gap. So a place that symmetry doesn't fix is usually taken from those bands, and is only rough.", "HSE06 with spin–orbit coupling isn't set up here for magnets.", "Spin–orbit coupling, which is left out, splits a partly filled f shell, and may change this gap markedly.", "Coordinates of k are in the reciprocal axes of the conventional cell.", "The remaining notes are on the crystal's structure and ground state.", "A partly filled 5f shell has several states in r²SCAN, and a calculation can end in one that is up to 0.1 eV per atom above the lowest, with another gap and another ranking of the magnetic orders.", "The ground state's moments on uranium are the spins alone, without the orbital moments that spin–orbit coupling brings. The real moments on uranium, and their order, may be quite different, or they may vanish.", "r²SCAN puts the filled 5f levels of uranium too high and the empty ones too low, which can close a gap, and then makes its magnetic order unreliable.", "r²SCAN can give a metal moments that are too large, or that the real one lacks, and can choose the wrong order."], "caution": "The crystal's structure or ground state is in some doubt; see the notes after the results.", "structure": {"cell": {"a": 6.751, "b": 11.688, "c": 6.524, "beta": 110.27}, "sites": [["Li", "2a", 0, 0, 0], ["Li", "2d", 0, 0.5, 0.5], ["Li", "4g", 0, 0.335, 0], ["U", "4h", 0, 0.1669, 0.5], ["S", "4i", 0.2405, 0, 0.7523], ["S", "8j", 0.2463, 0.1708, 0.2531]], "relaxed_in": "r²SCAN", "starting_structure": "a calculated one from the Materials Project"}, "values": {"band_gap_eV": 2.26, "gap_type": "indirect, but nearly direct", "valence_top_at": "zone-boundary point k = (0, 0, 0.5)", "conduction_bottom_at": "near k = (0, 0.5, 0.5)", "least_direct_gap_eV": 2.29, "least_direct_gap_at": "near k = (0, 0.5, 0.5)", "band_gap_with_spin_orbit_eV": null}, "ground_state": {"method": "r²SCAN", "program": "dft", "energy_above_hull_meV_per_atom": 0, "band_gap_eV": 0.0, "band_gap_with_spin_orbit_eV": 0.0, "magnetic_order": "ferromagnetic", "kind_of_order_is_decided_in_this_method": false}, "notes_on_the_results": {"notes": ["At their nearest, the two edges' k-points lie 0.27 Å⁻¹ apart.", "Both edges belong to the majority spin.", "The structure was relaxed as a metal's, since r²SCAN leaves it no gap.", "The remaining notes are on the crystal's structure and ground state.", "The magnetic order is undecided, since the lowest states are too close to rank with confidence.", "The ground state's bands, in r²SCAN, touch or overlap only slightly, and that functional can close a real gap."]}, "run_times": {"this_property": ["HSE06 single point with band energies, with its SCF unconverged, 2 runs (12 atoms, 4×4×4 k-mesh, bands at 5 k-points, spin-polarised): 51 to 85 s each on 16 vCPUs (AMD EPYC).", "PBEsol+U single point, 3 runs (12 atoms, 18 k-points, spin-polarised): 12 to 63 s each on 4 vCPUs (AMD EPYC), summing to 97 s.", "PBEsol+U search for the lowest filling of the orbitals (12 atoms, 18 k-points, spin-polarised, light settings): 72 s on 4 vCPUs (AMD EPYC).", "HSE06 single point with band energies (12 atoms, 4×4×4 k-mesh, bands at 5 k-points, spin-polarised): 14 min on 16 vCPUs (AMD EPYC).", "Together these used 4.5 vCPU-hours."]}}